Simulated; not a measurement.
{"formula": "CdRuF6", "space_group": "R-3", "property": "band gap", "method": {"name": "HSE06, without phonons or spin–orbit coupling", "program": "dft", "known_error": "In our one test on a magnet of a 4d or 5d metal HSE06's gap was about 2 eV wider than the measured one, and in 44 magnetic insulators of 3d metals it missed by 0.7 eV on average."}, "notes": ["The least direct gap is taken within one spin.", "Coordinates of k are in the reciprocal axes of the conventional cell.", "The remaining notes are on the crystal's structure and ground state.", "r²SCAN can choose the wrong magnetic order, or give one to a crystal that really has none."], "caution": "The crystal's structure or ground state is in some doubt; see the notes after the results.", "values": {"band_gap_eV": 2.32, "gap_type": "indirect", "valence_top_at": "Γ", "conduction_bottom_at": "zone-boundary point k = (0, 0.5, 1)", "least_direct_gap_eV": 2.38, "least_direct_gap_at": "zone-boundary point k = (0, 0.5, 1)"}, "structure": {"cell": {"a": 5.136, "c": 14.68}, "sites": [["Cd", "3a", 0, 0, 0], ["Ru", "3b", 0, 0, 0.5], ["F", "18f", -0.0024, 0.3009, 0.5776]], "relaxed_in": "r²SCAN", "starting_structure": "a calculated one, made by putting other elements into a structure from the Materials Project or the Crystallography Open Database and relaxing it with the learned potential PET-OMat"}, "ground_state": {"method": "r²SCAN", "program": "dft", "energy_above_hull_meV_per_atom": 0, "band_gap_eV": 0.54, "magnetic_order": "ferromagnetic", "kind_of_order_is_decided_in_this_method": false}, "notes_on_the_results": {"notes": ["Both edges belong to the minority spin.", "The remaining notes are on the crystal's structure and ground state.", "The magnetic order is undecided, since the lowest states are too close to rank with confidence.", "A distortion to a lower symmetry strains the crystal by up to 1.1% and shifts atoms by up to 0.03 Å, which is averaged out in the structure that is given.", "The ground state leaves out spin–orbit coupling, which is strong on Ru, and can change or remove the moments, and with them the order and any gap."]}, "run_times": {"this_property": ["HSE06 single point (8 atoms, 4×4×4 k-mesh, spin-polarised): 38 s on 16 vCPUs (AMD EPYC)."]}}